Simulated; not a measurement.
{"material": "amorphous SiO₂/largely crystalline HfO₂ with an oxide layer of Mo, at 10.9×10¹⁴ cations/cm²", "family": "thinner and thicker dipole layers between amorphous silica and largely crystalline hafnia", "design": {"dopant": "Mo", "codopant": null, "share": 50, "cations": 12}, "added_cations_1e14_per_cm2": {"Mo": 10.88}, "method": "Learned potentials made this structure. NEP89 quenched the two films, and PET-MAD relaxed them, and then, with every mass set to 25 u, melted the middle of the stack at 5000 K, held it at 3200 K for 4.5 ps, cooled it to 1400 K in 9 ps and then to 100 K, and relaxed it. r²SCAN at 500 eV (PAW, Γ point, dipole correction) then relaxed it for up to 12 steps, towards 0.12 eV/Å. Atoms tagged 0 stayed where the potentials put them, and those tagged 2 moved as one body. The undoped stacks' and crystalline oxides' values were calculated beforehand in the DFT code, with the same PAW files. A threshold shift is the vacuum step of a blank, which is the same stack with a layer of HfO₂, less this stack's. The blank's layer has as many cations as this one. What HSE06 adds to the blank is taken from a blank with eight. No cell was tested for whether bonds still join the silica to the hafnia.", "check_against_measurements": "At this dose the method failed its check. With La, Al and Y, mean shifts from the blank were 0.37 V off, where predicting no shift gives 0.29, though the three came out in the measured order. From the stack with no layer, which wasn't the check's zero, they were 0.20 V off. The measured values were interpolated or scaled from other doses, and the other elements and quantities are unchecked at this one. No measured shift was compared for Mo.", "limits": "There is no silicon channel, gate metal or fixed charge, and the layer was put at the interface by hand. The potentials have no explicit long-range electrostatics. PET-MAD's energies favour large dipoles more than r²SCAN's do, so it probably exaggerates differences between layers. The slab's free faces can set its gap. The melt's height is fixed by an assumed volume for each oxide, which the added thickness mostly repeats.", "note": "This is one small glass. Its step scatters from glass to glass by 0.6 to 1.2 V, depending on the layer, so only the mean of many is a prediction. A state's shares are as the DFT code divides it among the atoms, and another division would give other shares.", "zero_of_the_shifts": "The blank only adds HfO₂ to HfO₂, which should shift nothing, yet its vacuum step lies 0.41 ± 0.05 V from that of the stack with no layer, for an unknown cause. So the zero of these shifts is unsure by about that much, and those from the blank were mostly more negative than the measured ones.", "threshold_shift_of_all_cells_V": {"mean": -0.455, "standard_error": 0.092, "cells": 126, "mean_from_the_stack_with_no_layer": -0.041}, "r2SCAN": {"vacuum_step_hafnia_less_silica_eV": -1.859, "slab_gap_eV": 2.076, "highest_filled_state_shares": {"O": 0.96, "Si": 0.0, "Hf": 0.04, "Mo": 0.0}, "lowest_empty_state_shares": {"O": 0.35, "Si": 0.0, "Hf": 0.03, "Mo": 0.62}, "threshold_shift_V": 0.574, "largest_force_left_eV_per_angstrom": 0.441, "dopants": {"Mo": {"effective_coordination_number": 3.96, "oxygen_bond_angstrom": 1.791, "share_of_its_oxygens_on_Si": 0.05, "share_of_its_oxygens_on_Hf": 0.35}}, "Si_O_Si_bridges": 47, "oxygens_on_one_Si": 2, "O_O_bonds": 0}, "structure_from_the_learned_potentials": {"cell_angstrom": [10.5, 10.5, 33.0], "elements": "O O Si Si Si Si O Si O O O Si O O O O O O O O Si Si Si Si O O O O O O O Si O O O O O O Si O Si O O O Si Si Si Si O O Si Si Si O O O Si O O O O O O Si Si Si O O O O O O Hf O O O Hf O Hf O O Hf Hf O Hf O O O O Hf O Hf Hf O O O O O O O O O O O O O O O O Hf O O Hf Hf O Hf O O O O Hf Hf Hf O Hf Hf Hf Hf O O O O O O Hf O O O O Hf Hf O O Hf O O Mo Mo O O O O O O O O O O Mo O O O O O O Mo Mo O Mo Mo Mo O O Mo O O O O O O O O Mo O Mo O O O O Mo O O", "tags": "010000111110011101010010010000100010011011011011111011111011000100110000112111222221222122211122112221212111111212222112121212211211222112112121111111111111111111111111111111111111111111111111", "positions_angstrom": [[1.488, 1.186, 6.96], [3.633, 1.294, 10.157], [5.208, 3.607, 6.304], [2.001, 6.512, 8.525], [0.108, 1.765, 7.654], [2.524, 10.424, 6.734], [9.731, 2.887, 11.204], [6.176, 0.781, 13.113], [2.835, 3.582, 11.011], [4.932, 0.038, 12.402], [6.674, 2.041, 12.193], [10.142, 4.735, 7.954], [2.964, 9.984, 8.253], [9.555, 8.126, 10.148], [4.732, 9.43, 10.063], [7.279, 10.091, 13.352], [0.076, 7.246, 5.16], [7.712, 0.991, 18.407], [6.92, 10.474, 6.172], [2.492, 8.405, 17.643], [5.449, 0.636, 6.506], [6.545, 5.991, 6.446], [3.875, 4.79, 11.354], [3.738, 6.014, 6.169], [5.057, 3.62, 7.92], [6.406, 3.592, 9.949], [7.717, 6.801, 5.69], [5.443, 2.107, 5.827], [2.614, 6.814, 5.336], [1.752, 9.341, 5.802], [2.2, 7.215, 9.936], [5.653, 4.68, 8.984], [9.348, 0.839, 7.145], [1.266, 7.563, 7.529], [7.418, 9.454, 10.862], [9.539, 5.99, 7.134], [3.376, 6.123, 7.754], [3.229, 8.566, 12.006], [9.164, 4.376, 10.867], [9.103, 8.836, 6.275], [4.696, 9.122, 11.655], [0.5, 1.915, 9.173], [10.342, 3.314, 7.174], [9.521, 0.268, 10.331], [6.497, 3.537, 11.575], [9.23, 7.217, 6.09], [2.772, 1.996, 11.348], [7.342, 8.804, 12.341], [4.557, 5.36, 9.976], [9.13, 4.461, 9.227], [10.442, 1.563, 10.633], [4.172, 0.146, 9.132], [2.296, 7.339, 11.551], [7.809, 4.456, 11.774], [9.935, 5.723, 11.322], [0.816, 7.668, 12.125], [9.834, 7.318, 11.563], [7.96, 9.428, 8.37], [1.3, 1.314, 11.477], [5.857, 8.114, 12.25], [6.523, 4.466, 5.878], [3.907, 4.44, 5.741], [3.986, 0.092, 5.987], [8.655, 9.463, 9.857], [1.427, 7.761, 5.912], [8.323, 10.082, 6.943], [5.148, 4.206, 12.212], [3.033, 5.978, 12.039], [5.176, 6.732, 5.979], [1.083, 5.178, 8.565], [6.45, 5.825, 8.096], [5.37, 0.556, 8.126], [7.624, 1.853, 23.765], [5.414, 2.239, 19.892], [7.554, 4.21, 26.017], [0.511, 0.745, 19.025], [5.819, 9.674, 22.553], [9.321, 5.598, 24.139], [7.555, 7.991, 27.396], [0.559, 6.744, 25.815], [4.054, 4.216, 26.027], [5.805, 5.327, 26.301], [4.053, 7.994, 27.402], [9.349, 8.128, 23.73], [5.805, 0.082, 26.309], [0.555, 4.215, 26.027], [9.304, 1.445, 27.789], [3.975, 10.44, 18.78], [2.304, 1.45, 27.796], [4.054, 2.746, 27.42], [5.805, 1.447, 27.787], [9.248, 9.483, 22.001], [7.563, 7.084, 23.71], [5.886, 2.966, 23.991], [2.305, 9.142, 27.833], [2.304, 3.894, 27.84], [2.325, 5.624, 24.163], [9.464, 7.839, 20.648], [9.301, 3.89, 27.838], [0.557, 9.469, 26.017], [4.047, 1.497, 25.833], [5.801, 8.149, 24.007], [2.303, 6.7, 27.78], [7.636, 0.49, 22.312], [7.553, 1.492, 25.831], [2.069, 4.976, 16.682], [7.573, 5.646, 22.297], [5.755, 5.631, 24.15], [7.363, 3.052, 21.906], [5.814, 4.462, 22.44], [7.42, 8.495, 22.168], [4.043, 6.745, 25.816], [7.42, 1.342, 20.404], [0.556, 7.992, 27.401], [5.807, 9.138, 27.828], [2.305, 0.088, 26.314], [7.555, 9.465, 26.01], [9.141, 5.038, 20.248], [3.925, 2.671, 15.921], [4.053, 9.469, 26.017], [2.368, 4.437, 22.447], [0.554, 2.745, 27.421], [4.109, 1.94, 23.762], [9.306, 6.695, 27.768], [0.524, 1.7, 23.66], [9.304, 5.326, 26.3], [2.304, 5.332, 26.305], [4.057, 7.088, 23.764], [5.775, 0.424, 24.162], [5.808, 3.892, 27.839], [4.023, 5.876, 22.194], [2.311, 0.269, 24.018], [5.803, 6.698, 27.767], [0.556, 1.497, 25.834], [7.554, 2.743, 27.417], [9.332, 2.359, 20.33], [9.353, 0.44, 24.183], [9.303, 9.135, 27.826], [9.283, 9.107, 17.764], [9.267, 4.489, 22.269], [9.306, 0.082, 26.31], [0.59, 0.361, 22.141], [7.553, 6.739, 25.813], [0.507, 6.949, 23.727], [0.545, 5.579, 22.246], [6.068, 2.451, 17.378], [3.772, 5.173, 15.751], [4.2, 1.022, 20.2], [1.229, 2.365, 15.061], [7.799, 2.719, 15.284], [2.578, 7.114, 20.028], [3.146, 4.57, 14.287], [5.636, 4.559, 15.612], [0.083, 6.386, 15.232], [2.901, 0.195, 15.112], [9.367, 2.95, 23.638], [3.964, 6.815, 15.501], [10.386, 6.482, 18.094], [4.052, 5.674, 19.681], [2.241, 8.177, 23.972], [7.548, 6.829, 18.794], [9.849, 4.024, 16.487], [0.766, 8.436, 22.148], [9.723, 1.124, 16.612], [4.085, 0.707, 22.142], [0.606, 2.313, 20.01], [2.886, 1.818, 14.72], [8.863, 10.349, 20.237], [6.079, 2.789, 15.755], [2.172, 9.525, 22.492], [9.088, 6.621, 19.43], [4.105, 3.337, 22.277], [4.162, 5.239, 18.003], [3.274, 8.55, 19.122], [3.961, 8.705, 22.402], [5.851, 10.398, 20.608], [2.245, 2.878, 23.909], [0.775, 3.536, 18.88], [2.514, 9.706, 20.685], [5.63, 1.362, 14.538], [4.806, 7.636, 19.129], [9.593, 1.172, 13.732], [9.349, 0.26, 18.121], [0.788, 3.074, 21.833], [0.327, 5.453, 16.604], [3.29, 1.939, 12.907], [8.612, 7.809, 12.557], [9.826, 3.801, 13.822], [5.561, 5.035, 20.366], [9.734, 2.448, 14.823], [2.62, 1.877, 20.188], [2.802, 4.598, 20.32]]}, "structure_after_r2SCAN": {"cell_angstrom": [10.5, 10.5, 33.0], "elements": "O O Si Si Si Si O Si O O O Si O O O O O O O O Si Si Si Si O O O O O O O Si O O O O O O Si O Si O O O Si Si Si Si O O Si Si Si O O O Si O O O O O O Si Si Si O O O O O O Hf O O O Hf O Hf O O Hf Hf O Hf O O O O Hf O Hf Hf O O O O O O O O O O O O O O O O Hf O O Hf Hf O Hf O O O O Hf Hf Hf O Hf Hf Hf Hf O O O O O O Hf O O O O Hf Hf O O Hf O O Mo Mo O O O O O O O O O O Mo O O O O O O Mo Mo O Mo Mo Mo O O Mo O O O O O O O O Mo O Mo O O O O Mo O O", "tags": "010000111110011101010010010000100010011011011011111011111011000100110000112111222221222122211122112221212111111212222112121212211211222112112121111111111111111111111111111111111111111111111111", "positions_angstrom": [[1.488, 1.186, 6.96], [3.66, 1.297, 10.162], [5.208, 3.607, 6.304], [2.001, 6.512, 8.525], [0.108, 1.765, 7.654], [2.524, 10.424, 6.734], [9.774, 2.872, 11.241], [6.238, 0.755, 13.064], [2.83, 3.58, 11.004], [4.965, 0.012, 12.408], [6.712, 2.006, 12.132], [10.142, 4.735, 7.954], [2.964, 9.984, 8.253], [9.575, 8.102, 10.136], [4.73, 9.424, 10.062], [7.33, 10.066, 13.323], [0.076, 7.246, 5.16], [8.338, 1.426, 18.779], [6.92, 10.474, 6.172], [2.786, 8.77, 18.177], [5.449, 0.636, 6.506], [6.545, 5.991, 6.446], [3.887, 4.773, 11.348], [3.738, 6.014, 6.169], [5.057, 3.62, 7.92], [6.428, 3.6, 9.934], [7.717, 6.801, 5.69], [5.443, 2.107, 5.827], [2.614, 6.814, 5.336], [1.752, 9.341, 5.802], [2.217, 7.195, 9.946], [5.653, 4.68, 8.984], [9.348, 0.839, 7.145], [1.266, 7.563, 7.529], [7.441, 9.426, 10.85], [9.539, 5.99, 7.134], [3.376, 6.123, 7.754], [3.257, 8.534, 12.016], [9.189, 4.353, 10.875], [9.103, 8.836, 6.275], [4.714, 9.101, 11.648], [0.493, 1.909, 9.176], [10.342, 3.314, 7.174], [9.545, 0.241, 10.353], [6.518, 3.518, 11.554], [9.23, 7.217, 6.09], [2.789, 1.997, 11.341], [7.366, 8.769, 12.322], [4.564, 5.361, 9.982], [9.145, 4.446, 9.24], [10.464, 1.544, 10.638], [4.172, 0.146, 9.132], [2.315, 7.312, 11.56], [7.835, 4.42, 11.788], [9.958, 5.699, 11.34], [0.834, 7.652, 12.126], [9.859, 7.297, 11.549], [7.96, 9.428, 8.37], [1.329, 1.293, 11.476], [5.877, 8.09, 12.231], [6.523, 4.466, 5.878], [3.907, 4.44, 5.741], [3.986, 0.092, 5.987], [8.678, 9.446, 9.847], [1.427, 7.761, 5.912], [8.323, 10.082, 6.943], [5.157, 4.163, 12.188], [3.026, 5.938, 12.057], [5.176, 6.732, 5.979], [1.083, 5.178, 8.565], [6.45, 5.825, 8.096], [5.37, 0.556, 8.126], [8.252, 2.037, 24.145], [5.968, 2.391, 20.14], [8.185, 4.469, 26.412], [0.959, 1.05, 19.288], [6.48, 9.862, 22.932], [9.937, 5.834, 24.526], [8.186, 8.25, 27.791], [1.191, 7.004, 26.21], [4.686, 4.475, 26.422], [6.436, 5.586, 26.696], [4.684, 8.253, 27.797], [9.958, 8.352, 24.068], [6.436, 0.342, 26.704], [1.186, 4.474, 26.422], [9.936, 1.704, 28.184], [4.632, 10.48, 19.258], [2.935, 1.709, 28.192], [4.686, 3.005, 27.815], [6.436, 1.706, 28.182], [9.882, 9.594, 22.249], [8.203, 7.258, 24.078], [6.507, 3.178, 24.39], [2.936, 9.402, 28.228], [2.936, 4.154, 28.235], [2.946, 5.876, 24.547], [10.152, 8.094, 20.815], [9.932, 4.15, 28.233], [1.189, 9.728, 26.412], [4.678, 1.756, 26.229], [6.456, 8.363, 24.384], [2.934, 6.959, 28.175], [8.315, 0.632, 22.721], [8.184, 1.752, 26.226], [2.508, 5.053, 16.901], [8.205, 5.778, 22.679], [6.382, 5.858, 24.534], [7.873, 3.18, 22.251], [6.413, 4.639, 22.833], [8.045, 8.626, 22.48], [4.674, 7.004, 26.211], [8.02, 1.579, 20.805], [1.188, 8.252, 27.796], [6.438, 9.397, 28.223], [2.936, 0.347, 26.709], [8.186, 9.724, 26.405], [9.772, 5.335, 20.546], [4.077, 2.643, 15.882], [4.684, 9.729, 26.412], [2.992, 4.613, 22.861], [1.186, 3.004, 27.816], [4.729, 2.119, 24.138], [9.937, 6.954, 28.164], [1.138, 1.917, 24.048], [9.936, 5.585, 26.696], [2.936, 5.592, 26.7], [4.707, 7.292, 24.151], [6.398, 0.639, 24.525], [6.439, 4.151, 28.234], [4.654, 6.069, 22.592], [2.946, 0.487, 24.431], [6.434, 6.957, 28.162], [1.188, 1.756, 26.229], [8.186, 3.002, 27.812], [9.992, 2.634, 20.91], [9.976, 0.746, 24.638], [9.935, 9.395, 28.222], [9.639, 9.289, 18.213], [9.892, 4.658, 22.535], [9.937, 0.341, 26.705], [1.212, 0.472, 22.603], [8.184, 6.998, 26.208], [1.106, 7.129, 24.111], [1.142, 5.726, 22.642], [6.004, 1.616, 17.448], [4.306, 5.236, 16.162], [4.791, 1.168, 20.541], [1.384, 2.326, 15.012], [7.992, 2.371, 15.725], [2.868, 7.156, 20.357], [3.856, 5.009, 14.554], [5.993, 4.244, 16.261], [0.502, 6.131, 15.276], [3.067, 0.124, 15.096], [9.977, 3.169, 23.928], [4.726, 6.853, 16.227], [10.616, 6.54, 18.094], [4.616, 5.792, 20.077], [2.867, 8.423, 24.387], [7.998, 7.018, 19.317], [10.338, 3.892, 16.704], [1.404, 8.57, 22.54], [10.157, 1.099, 16.825], [4.616, 0.866, 22.496], [1.246, 2.54, 20.366], [3.034, 1.752, 14.718], [9.446, 10.608, 20.574], [6.219, 2.433, 16.016], [2.789, 9.703, 22.955], [9.625, 6.865, 19.649], [4.722, 3.502, 22.669], [4.592, 5.227, 18.45], [3.587, 8.621, 19.653], [4.581, 8.895, 22.787], [6.508, 10.646, 21.032], [2.876, 3.088, 24.344], [1.31, 3.813, 19.279], [3.018, 9.821, 21.069], [5.758, 1.377, 14.491], [5.18, 7.68, 19.63], [9.708, 1.066, 13.935], [9.831, 0.46, 18.44], [1.512, 3.196, 22.222], [0.728, 5.382, 16.756], [3.351, 1.956, 12.892], [8.63, 7.772, 12.541], [9.719, 3.694, 14.088], [6.12, 5.135, 20.739], [9.849, 2.324, 15.044], [3.158, 1.995, 20.485], [3.37, 4.735, 20.8]]}, "run_times": ["melt and quench of 2 cells with the learned potential PET-MAD, 64 runs (192 atoms): 2,609 to 7,186 s each on 4 vCPUs (AMD EPYC, Intel Xeon).", "r²SCAN relaxation, 127 runs (192 atoms): 134 to 1,825 s each on 16 vCPUs (AMD EPYC, Intel Xeon).", "HSE06 single point, 4 runs (192 atoms): 673 to 874 s each on 16 vCPUs (AMD EPYC)."]}